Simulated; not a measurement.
{"formula": "InTa(PO4)2", "space_group": "C2/m", "property": "phonon spectrum", "method": {"name": "harmonic phonons by finite displacements in r²SCAN", "program": "Our DFT code for the forces and phonopy 4.13 for the interpolation, with our own scripts for the force constants and sums", "known_error": "In our tests of r²SCAN, 11 of 136 crystals with a measured structure had an imaginary mode, and in 7 crystals whose lowest mode was at 20i to 73i cm⁻¹, VASP's lay within 9 cm⁻¹ of it."}, "notes": ["The force constants are from frozen waves at 6 distinct wavevectors, on a superlattice that is at least 10 Å across.", "The LO–TO splitting is from Born charges and ε∞ found by perturbation theory in our DFT code with r²SCAN.", "The zone's boundary is listed only where a wave doubles the cell.", "The dispersion's lines are in the reciprocal axes of the conventional cell, and run from Γ up to the wave that doubles the primitive cell. A point with * is interpolated, which is least sure for the lowest branches, and can make a real mode imaginary. At ζ = 0 the longitudinal modes have their shift for that direction. A mode with * that lies below the lowest calculated one may be the interpolation's own error.", "A negative frequency is an imaginary one.", "Wavevectors q are in the reciprocal axes of the conventional cell.", "The values leave out spin–orbit coupling.", "The remaining notes are on the crystal's structure and ground state.", "The gap in r²SCAN is typically 20 to 30% too narrow, by our tests."], "caution": "Some of these results are doubtful; see the notes after them.", "structure": {"cell": {"a": 8.621, "b": 5.242, "c": 8.384, "beta": 91.5}, "sites": [["In", "2a", 0, 0, 0], ["Ta", "2c", 0, 0, 0.5], ["P", "4i", 0.3518, 0, 0.7034], ["O", "4i", 0.2127, 0, 0.581], ["O", "4i", 0.3064, 0, 0.8722], ["O", "8j", 0.0491, 0.2633, 0.3411]], "relaxed_in": "r²SCAN", "starting_structure": "a calculated one from the Alexandria database"}, "values": {"has_imaginary_modes": true, "most_imaginary_frequency_cm-1": -54, "most_imaginary_at": "q = (1, 0, 1/2)", "highest_frequency_cm-1": 1277, "optical_frequencies_at_gamma_cm-1": [-50, -17, 22, 62, 124, 128, 136, 144, 221, 222, 228, 228, 242, 336, 336, 378, 390, 418, 449, 504, 535, 585, 592, 622, 629, 896, 897, 928, 937, 1034, 1092, 1202, 1277], "frequencies_at_zone_boundary_cm-1": {"q = (1, 0, 1/2)": [-54, 39, 39, 54, 62, 68, 105, 133, 167, 170, 195, 208, 240, 257, 275, 282, 300, 318, 381, 395, 415, 438, 513, 541, 583, 598, 621, 654, 898, 914, 933, 1032, 1045, 1153, 1209, 1223], "q = (1/2, 1/2, 0)": [-49, -35, 44, 52, 64, 112, 114, 156, 164, 168, 203, 218, 234, 237, 258, 296, 304, 324, 369, 385, 412, 444, 506, 538, 599, 600, 628, 631, 894, 926, 937, 1030, 1042, 1173, 1207, 1221], "q = (1, 0, 0)": [-43, -33, -20, 39, 58, 68, 127, 136, 162, 171, 195, 210, 240, 254, 280, 282, 302, 315, 382, 398, 406, 438, 514, 540, 585, 596, 631, 647, 898, 913, 933, 1031, 1047, 1160, 1208, 1224], "q = (0, 0, 1/2)": [-42, -34, 20, 24, 27, 43, 79, 120, 123, 148, 153, 211, 221, 224, 233, 243, 334, 378, 381, 392, 417, 448, 514, 535, 584, 593, 629, 638, 897, 898, 928, 937, 1062, 1092, 1274, 1275], "q = (1/2, 1/2, 1/2)": [-40, 28, 37, 54, 65, 102, 119, 159, 162, 165, 204, 209, 233, 240, 261, 292, 304, 328, 366, 388, 418, 442, 505, 538, 592, 610, 629, 629, 894, 927, 937, 1031, 1040, 1160, 1217, 1217]}, "dispersion_cm-1": {"(ζ, 0, 0)": {"ζ = 0": [-29, -17, 0, 0, 0, 23, 62, 124, 128, 140, 144, 221, 222, 228, 242, 310, 336, 349, 381, 390, 418, 449, 522, 535, 585, 592, 623, 629, 897, 928, 937, 1029, 1078, 1092, 1208, 1277], "ζ = 1/2*": [-62, -12, 16, 22, 27, 58, 81, 127, 155, 166, 173, 219, 238, 242, 255, 287, 303, 333, 386, 393, 415, 444, 511, 543, 578, 600, 623, 648, 897, 920, 931, 1035, 1046, 1138, 1213, 1249], "ζ = 7/12*": [-62, -12, 14, 27, 35, 59, 93, 125, 163, 170, 178, 217, 243, 243, 262, 281, 300, 330, 385, 394, 415, 443, 510, 543, 578, 601, 625, 649, 898, 918, 932, 1033, 1046, 1144, 1214, 1242], "ζ = 1": [-43, -33, -20, 39, 58, 68, 127, 136, 162, 171, 195, 210, 240, 254, 280, 282, 302, 315, 382, 398, 406, 438, 514, 540, 585, 596, 631, 647, 898, 913, 933, 1031, 1047, 1160, 1208, 1224]}, "(0, ζ, 0)": {"ζ = 0": [-50, 0, 0, 0, 22, 23, 62, 124, 128, 136, 150, 221, 222, 228, 228, 316, 336, 336, 378, 418, 424, 449, 504, 535, 585, 594, 622, 629, 896, 928, 937, 1034, 1086, 1092, 1202, 1277], "ζ = 1/2*": [-46, -31, 22, 54, 102, 119, 131, 147, 161, 183, 196, 219, 225, 232, 258, 298, 300, 325, 364, 394, 412, 441, 504, 538, 591, 600, 619, 644, 916, 920, 924, 1033, 1049, 1163, 1202, 1226], "ζ = 1": [-43, -33, -20, 39, 58, 68, 127, 136, 162, 171, 195, 210, 240, 254, 280, 282, 302, 315, 382, 398, 406, 438, 514, 540, 585, 596, 631, 647, 898, 913, 933, 1031, 1047, 1160, 1208, 1224]}, "(0, 0, ζ)": {"ζ = 0": [-47, -17, 0, 0, 0, 23, 94, 124, 128, 136, 144, 221, 222, 228, 231, 242, 336, 376, 380, 390, 418, 449, 514, 535, 585, 592, 629, 638, 897, 897, 928, 937, 1061, 1092, 1271, 1277], "ζ = 1/4*": [-44, -29, 13, 14, 28, 28, 87, 123, 124, 146, 146, 216, 222, 226, 232, 243, 335, 378, 380, 391, 417, 448, 514, 535, 584, 592, 629, 638, 897, 897, 928, 937, 1061, 1092, 1272, 1276], "ζ = 1/2": [-42, -34, 20, 24, 27, 43, 79, 120, 123, 148, 153, 211, 221, 224, 233, 243, 334, 378, 381, 392, 417, 448, 514, 535, 584, 593, 629, 638, 897, 898, 928, 937, 1062, 1092, 1274, 1275]}}, "density_of_states": {"bin_width_cm-1": 100, "percent_of_modes": [11, 14, 15, 10, 6, 10, 7, 0, 1, 7, 5, 3, 6], "percent_imaginary": 5.0}, "mean_frequency_cm-1": null, "zero_point_energy_meV_per_atom": null, "vibrational_entropy_J_per_K_mol_atoms": null, "isochoric_heat_capacity_J_per_K_mol_atoms": null}, "ground_state": {"method": "r²SCAN", "program": "our DFT code", "energy_above_hull_meV_per_atom": 76, "magnetic_order": "none"}, "notes_on_the_results": {"notes": ["There are imaginary modes at 6 of the 6 wavevectors that were calculated. The lowest calculated mode is 54i cm⁻¹ at q = (1, 0, 1/2). It has 64% of its kinetic energy on O and 35% on In. O moves furthest. So the crystal would distort at 0 K, unless zero-point motion prevents it. Heat can make such a structure stable, which harmonic phonons can't show.", "The optical frequencies at Γ are without the shift of the longitudinal modes, which takes none above the highest.", "The sums over the modes don't count as values, since they need every mode to be real. With every imaginary mode, which is 5.0% of all, taken as a real one of the same size, the sums over the zone give a mean frequency of 457 cm⁻¹, a zero-point energy of 85.1 meV per atom, and at 298 K an entropy of 22.0 and a heat capacity of 16.9 J/(K·mol of atoms). The lowest gap in the spectrum runs from 449 to 498 cm⁻¹."]}, "run_times": {"this_property": ["Our DFT code, r²SCAN single point, 27 runs (12 atoms, 128 k-points): 22 to 33 s each on 4 vCPUs (AMD EPYC), summing to 12 min.", "Our DFT code, r²SCAN single point, 74 runs (24 atoms, 64 k-points): 11 to 19 s each on 16 vCPUs, summing to 18 min.", "Our DFT code, r²SCAN DFPT permittivity and Born charges with their ground state (12 atoms, 96 k-points, further k-points of its own for the field's response): 17 s on 16 vCPUs (AMD EPYC).", "phonopy, phonon spectrum and thermal properties from given force constants (12 atoms): 4 s on 4 vCPUs (AMD EPYC).", "phonopy, phonon density of states from given force constants (12 atoms): 3 s on 4 vCPUs (AMD EPYC).", "phonopy, phonon dispersion from given force constants (12 atoms): 2 s on 4 vCPUs (AMD EPYC).", "Together these used 5.8 vCPU-hours."]}}